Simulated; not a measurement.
{"formula": "Ni2ScTe3", "space_group": "P2_1/m", "property": "band gap", "method": {"name": "HSE06, without phonons or spin–orbit coupling", "program": "dft", "known_error": "In our tests HSE06 left no gap in two magnets that are measured to have one of about 1 eV or more."}, "notes": ["The calculation keeps the crystal's symmetry, so it could miss a gap that needs orbitals or charges to order, or atoms to pair.", "The remaining notes are on the crystal's structure and ground state.", "r²SCAN+rVV10 can give a metal moments that are too large, or that the real one lacks, and can choose the wrong order."], "values": {"band_gap_eV": 0.0, "sizes_of_the_largest_moments_within_atomic_spheres_μB": {"Ni": 1.03}}, "structure": {"cell": {"a": 7.209, "b": 3.972, "c": 10.261, "beta": 102.54}, "sites": [["Ni", "2e", 0.0402, 0.25, 0.4259], ["Ni", "2e", 0.5827, 0.25, 0.0873], ["Sc", "2e", 0.2067, 0.25, 0.6929], ["Te", "2e", 0.5901, 0.25, 0.8448], ["Te", "2e", 0.7416, 0.25, 0.5214], ["Te", "2e", 0.9481, 0.25, 0.1659]], "relaxed_in": "r²SCAN+rVV10", "starting_structure": "a calculated one from the Alexandria database"}, "ground_state": {"method": "r²SCAN+rVV10", "program": "dft", "energy_above_hull_meV_per_atom": 100, "band_gap_eV": 0.0, "band_gap_with_spin_orbit_eV": 0.0, "magnetic_order": "antiferromagnetic"}, "run_times": {"this_property": ["HSE06 single point with band energies, 2 runs (24 atoms, 30 k-points, bands at 11 k-points, spin-polarised): 4.0 to 8.1 min each on 32 vCPUs (Intel Xeon).", "PBEsol+U single point, 2 runs (24 atoms, 6 k-points, spin-polarised): 21 to 23 s each on 4 vCPUs (Intel Xeon).", "PBEsol+U search for the lowest filling of the orbitals (24 atoms, 6 k-points, spin-polarised, light settings): 2.2 min on 4 vCPUs (Intel Xeon).", "Together these used 6.6 vCPU-hours."]}}